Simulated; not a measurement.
{"subject": "Diffusion of Cl along the coincidence interface of Ru(0001) with Ta-terminated WC-type TaN(0001)", "series": ["Solutes and the host's own atoms diffusing along the coincidence interface of Ru(0001) with Ta-terminated WC-type TaN(0001), in which the moving element changes", "Diffusion of Cl along interfaces of Ru (hcp), in which the liner or cap changes"], "method": "Plane-wave PAW r²SCAN, at a cutoff of 510 eV, with no spin–orbit coupling, zero-point energy, tunnelling or entropy. The periodic cell has 187 sites and one defect, 10.8 Å from its images. Its size is fixed, as are the atoms at its second interface, 13.0 Å away through the Ru and 10.9 Å on the other side. The perfect crystal's cell has 96 sites, and meshes that are about as dense. A learned potential proposed the defect's forms and the hops between them, some of several atoms at once, from 4.5 Å into the Ru, where heights are negative, to 1.0 Å beyond the interface. The guest wasn't tried on the sites of the TaN or inside that, where it may lie lower. An optimiser of ours then relaxed on r²SCAN's forces the forms that might be lowest, and the forms and saddles of the lowest routes, aiming at 0.03 eV/Å, on 4 k-points and with a Gaussian smearing of 0.25 eV. Those runs had no spin. For some lesser hop it found only a path that stays under the route's top, and no saddle. Hops in which atoms pass from site to site in a ring round the cell were left out. Each relaxed hop was traced from end to end, in steps that move no atom by more than about 1 Å, so a short one may have no points but its ends and its top. No frequencies were calculated. Each energy is a single point on 25 k-points, with a search for lower electronic states, extrapolated from a smearing of 0.15 eV. There the program solves a few k-points and interpolates to the rest, and the search's trials take a coarser mesh. The other methods are such single points on r²SCAN's deciding structures, on 25 k-points, scaled to their own volume of Ru: PBEsol (480 eV, lengths × 0.9954) and RPBE (480 eV, lengths × 1.0116). Lengths, charges and moments are r²SCAN's. A route is a chain of hops that carries Cl on without end, at least partly along the named direction, and its migration barrier is its highest point over that defect's lowest form. A guest and its vacancy or extra atom travel together, within about half the cell's width, so routes on which they part are left out. Each activation energy counts from the lowest state in its own cell, so where the interface binds the mover it can have a higher one than the crystal and still carry more. An activation energy adds the cost of forming that defect from the lowest state of Cl in the same cell, with the host's atoms taken from or given to the perfect crystal.", "known_errors": "In random cases without a gap, a second search, twice as hard and on another potential, changed the easiest direction's value by 0.03 eV on average (2% of the mean value), and by over 0.1 eV in 4 of 32, and the other direction's by 0.02 eV on average (1% of the mean value), and by over 0.1 eV in 3 of 32. In tests, mostly of metals' grain boundaries, a new search in a cell of about twice the area changed the easiest direction's value by 0.15 eV on average (8% of the mean value), and by over 0.1 eV in 7 of 12, and the other direction's by 0.13 eV on average (6% of the mean value), and by over 0.1 eV in 3 of 11. One ordered boundary or interface at 0 K isn't a real one, which is more disordered and has many routes.", "lab_check": "This sort missed its lab check, of activation energies along wires' interfaces. Differences between liners or caps were off by 0.39 eV, or 128% of their measured size. Real liners and caps are often amorphous, and ours are crystals.", "clean_interface": {"method": "r²SCAN", "surface_cells_of_wire_and_partner": [16, 13], "angle_between_their_shortest_lattice_vectors_deg": 13.9, "wire_strain_percent": 0, "partner_principal_strains_percent": [2.2, 2.2], "wire_thickness_A": 13.0, "partner_thickness_A": 10.9, "wire_atoms_in_a_full_layer": 16, "wire_atoms_added_at_the_interface": 0, "wires_outer_layers": [{"atoms": 16, "spacing_from_the_partners_first_layer_A": 2.29}], "pairs_across_the_interface": {"Ru-N": {"shortest_A": 3.73}, "Ru-Ta": {"shortest_A": 2.5, "within_3.79_A": {"pairs_per_nm2": 53.3, "mean_A": 3.03}}}, "work_of_separation_J_m2": 5.61, "work_of_parting_one_layer_within_the_wire_J_m2": 4.87, "found_by": "learned potentials' searches over translations and the number of the wire's atoms, with the lowest forms relaxed in r²SCAN. The orientation and termination were chosen, and the interface was kept sharp."}, "in_the_perfect_crystal": [{"defect": "Cl on a site", "searched": {"PET-MAD": {"starts": 5, "forms": 1}, "r²SCAN": {"forms": 1}}, "forms": [{"form": "A", "Cl": {"neighbours_A": {"Ru": [2.31, 2.31, 2.31]}, "next_atom_beyond_those_A": 2.82, "Voronoi_volume_A3": 14.2, "from_the_nearest_Ru_site_A": 0.53, "Bader_charge_e": -0.48}, "over_the_lowest_form_eV": {"r²SCAN": 0.0}}], "lowest_form_over_the_lowest_state_of_Cl_here_eV": {"r²SCAN": 0.0, "PBEsol": 0.0, "RPBE": 0.0}}, {"defect": "Cl in place of Ru, with one Ru vacancy", "searched": {"PET-MAD": {"starts": 40, "forms": 15, "paths": 61}, "r²SCAN": {"forms": 2, "paths": 2, "further_tops_looked_at": 4}}, "forms": [{"form": "A", "Cl": {"neighbours_A": {"Ru": [2.37, 2.37, 2.37, 2.37]}, "next_atom_beyond_those_A": 3.05, "Voronoi_volume_A3": 17.1, "from_the_nearest_Ru_site_A": 1.31, "Bader_charge_e": -0.52}, "emptiest_Ru_site_before_it_was_emptied": {"neighbours_A": {"Ru": [2.64, 2.64, 2.64, 2.64, 2.64, 2.64, 2.7, 2.7, 2.7, 2.7, 2.7, 2.7]}, "next_atom_beyond_those_A": 3.78, "Voronoi_volume_A3": 13.5}, "nearest_atom_to_that_site_now_A": 1.33, "Cl_to_that_A": 1.33, "over_the_lowest_form_eV": {"r²SCAN": 0.0}}, {"form": "B", "Cl": {"neighbours_A": {"Ru": [2.34, 2.34, 2.34, 2.51, 2.96, 2.96, 2.96, 2.97]}, "next_atom_beyond_those_A": 3.54, "Voronoi_volume_A3": 16.9, "from_the_nearest_Ru_site_A": 1.35, "Bader_charge_e": -0.53}, "emptiest_Ru_site_before_it_was_emptied": {"neighbours_A": {"Ru": [2.64, 2.64, 2.64, 2.64, 2.64, 2.64, 2.7, 2.7, 2.7, 2.7, 2.7, 2.7]}, "next_atom_beyond_those_A": 3.78, "Voronoi_volume_A3": 13.5}, "nearest_atom_to_that_site_now_A": 1.35, "Cl_to_that_A": 1.35, "over_the_lowest_form_eV": {"r²SCAN": 0.09}}], "lowest_form_over_the_lowest_state_of_Cl_here_eV": {"r²SCAN": 1.2, "PBEsol": 1.57, "RPBE": 1.21}, "main_hops": [{"hop": 1, "between_forms": ["B", "B"], "atoms_that_move_A": [["Ru", 2.81], ["Cl", 1.24]], "Cl_at_the_top": {"neighbours_A": {"Ru": [2.3, 2.39, 2.39, 2.4, 2.4, 2.8, 2.81, 2.9, 2.9, 2.9, 2.9]}, "next_atom_beyond_those_A": 3.6, "Voronoi_volume_A3": 12.8, "Bader_charge_e": -0.57}, "top_over_its_two_ends_eV": {"r²SCAN": [2.84, 2.84]}, "top_over_the_lowest_form_eV": {"r²SCAN": 2.93}}, {"hop": 2, "between_forms": ["A", "B"], "atoms_that_move_A": [["Ru", 2.73], ["Cl", 1.34]], "Cl_at_the_top": {"neighbours_A": {"Ru": [2.33, 2.4, 2.42, 2.44, 2.46]}, "next_atom_beyond_those_A": 2.76, "Voronoi_volume_A3": 13.5, "Bader_charge_e": -0.55}, "top_over_its_two_ends_eV": {"r²SCAN": [2.97, 2.88]}, "top_over_the_lowest_form_eV": {"r²SCAN": 2.97}}], "lowest_route_in_any_direction": {"hops_in_a_repeat": 3, "repeat_A": 2.7, "highest_hop": 2, "migration_barrier_eV": {"r²SCAN": 2.97, "PBEsol": 2.86, "RPBE": 2.73}}}, {"defect": "Cl as an interstitial, or on a site beside an interstitial Ru atom", "searched": {"PET-MAD": {"starts": 57, "forms": 6, "paths": 45}, "r²SCAN": {"forms": 2, "paths": 1}}, "forms": [{"form": "A", "Cl": {"neighbours_A": {"Ru": [2.11, 2.11, 2.11, 2.18, 2.18, 2.18]}, "next_atom_beyond_those_A": 3.3, "Voronoi_volume_A3": 9.9, "from_the_nearest_Ru_site_A": 1.81, "Bader_charge_e": -0.65}, "over_the_lowest_form_eV": {"r²SCAN": 0.0}}, {"form": "B", "Cl": {"neighbours_A": {"Ru": [2.04, 2.06, 2.06, 2.06]}, "next_atom_beyond_those_A": 2.77, "Voronoi_volume_A3": 11.5, "from_the_nearest_Ru_site_A": 1.51, "Bader_charge_e": -0.51}, "over_the_lowest_form_eV": {"r²SCAN": 0.1}}], "lowest_form_over_the_lowest_state_of_Cl_here_eV": {"r²SCAN": 3.12, "PBEsol": 3.12, "RPBE": 3.0}, "main_hops": [{"hop": 1, "between_forms": ["A", "B"], "atoms_that_move_A": [["Cl", 1.67]], "Cl_at_the_top": {"neighbours_A": {"Ru": [2.03, 2.03, 2.03]}, "next_atom_beyond_those_A": 2.45, "Voronoi_volume_A3": 10.7, "Bader_charge_e": -0.61}, "top_over_its_two_ends_eV": {"r²SCAN": [0.89, 0.79]}, "top_over_the_lowest_form_eV": {"r²SCAN": 0.89}}], "lowest_route_in_any_direction": {"hops_in_a_repeat": 2, "repeat_A": 2.7, "highest_hop": 1, "migration_barrier_eV": {"r²SCAN": 0.89, "PBEsol": 0.96, "RPBE": 0.82}}}], "at_the_interface": [{"defect": "Cl on a site", "searched": {"PET-MAD": {"starts": 28, "forms": 14}, "r²SCAN": {"forms": 2}}, "forms": [{"form": "A", "Cl": {"height_A": -1.38, "neighbours_A": {"Ru": [2.33, 2.36, 2.41, 2.43], "Ta": [2.52]}, "next_atom_beyond_those_A": 2.87, "Voronoi_volume_A3": 14.2, "from_the_nearest_Ru_site_A": 0.57, "Bader_charge_e": -0.63}, "over_the_lowest_form_eV": {"r²SCAN": 0.0}}, {"form": "B", "Cl": {"height_A": -1.13, "neighbours_A": {"Ru": [2.32, 2.34, 2.53, 2.65, 2.75, 2.87], "Ta": [2.43]}, "next_atom_beyond_those_A": 3.09, "Voronoi_volume_A3": 14.5, "from_the_nearest_Ru_site_A": 0.43, "Bader_charge_e": -0.65}, "over_the_lowest_form_eV": {"r²SCAN": 0.05}}], "lowest_form_over_the_lowest_state_of_Cl_here_eV": {"r²SCAN": 0.21, "PBEsol": 0.0, "RPBE": 0.16}}, {"defect": "Cl in place of Ru, with one Ru vacancy", "searched": {"PET-MAD": {"starts": 292, "forms": 262, "paths": 553}, "r²SCAN": {"forms": 21, "paths": 11, "further_tops_looked_at": 14}}, "forms": [{"form": "A", "Cl": {"height_A": -0.83, "neighbours_A": {"Ru": [2.4, 2.43, 2.66], "Ta": [2.44, 2.45]}, "next_atom_beyond_those_A": 3.11, "Voronoi_volume_A3": 17.1, "from_the_nearest_Ru_site_A": 1.15, "Bader_charge_e": -0.73}, "emptiest_Ru_site_before_it_was_emptied": {"height_A": -1.25, "neighbours_A": {"Ta": [2.5], "Ru": [2.56, 2.6, 2.63, 2.64, 2.64, 2.64, 2.71, 2.73, 2.79]}, "next_atom_beyond_those_A": 3.45, "Voronoi_volume_A3": 14.2}, "nearest_atom_to_that_site_now_A": 1.64, "Cl_to_that_A": 1.64, "over_the_lowest_form_eV": {"r²SCAN": 0.0}}, {"form": "B", "Cl": {"height_A": -0.66, "neighbours_A": {"Ru": [2.42, 2.61, 2.83], "Ta": [2.43, 2.45, 2.74]}, "next_atom_beyond_those_A": 3.23, "Voronoi_volume_A3": 17.5, "from_the_nearest_Ru_site_A": 1.28, "Bader_charge_e": -0.73}, "emptiest_Ru_site_before_it_was_emptied": {"height_A": -1.16, "neighbours_A": {"Ta": [2.52, 3.14, 3.21], "Ru": [2.62, 2.62, 2.63, 2.63, 2.67, 2.69, 2.74, 2.76, 2.79]}, "next_atom_beyond_those_A": 3.67, "Voronoi_volume_A3": 14.3}, "nearest_atom_to_that_site_now_A": 1.59, "Cl_to_that_A": 1.59, "over_the_lowest_form_eV": {"r²SCAN": 0.06}}, {"form": "C", "Cl": {"height_A": -0.69, "neighbours_A": {"Ru": [2.35, 2.67, 2.78], "Ta": [2.38, 2.56, 2.78]}, "next_atom_beyond_those_A": 3.24, "Voronoi_volume_A3": 17.9, "from_the_nearest_Ru_site_A": 1.08, "Bader_charge_e": -0.71}, "emptiest_Ru_site_before_it_was_emptied": {"height_A": -1.11, "neighbours_A": {"Ru": [2.63, 2.63, 2.65, 2.65, 2.65, 2.67, 2.69, 2.74, 2.85], "Ta": [2.74, 2.75, 3.14]}, "next_atom_beyond_those_A": 3.76, "Voronoi_volume_A3": 14.3}, "nearest_atom_to_that_site_now_A": 1.87, "Cl_to_that_A": 1.87, "over_the_lowest_form_eV": {"r²SCAN": 2.01}}, {"form": "D", "Cl": {"height_A": -0.67, "neighbours_A": {"Ru": [2.33, 2.33, 2.64, 2.82], "Ta": [2.49, 2.54, 2.64]}, "next_atom_beyond_those_A": 2.93, "Voronoi_volume_A3": 14.2, "from_the_nearest_Ru_site_A": 0.7, "Bader_charge_e": -0.8}, "emptiest_Ru_site_before_it_was_emptied": {"height_A": -1.16, "neighbours_A": {"Ta": [2.52, 3.14, 3.21], "Ru": [2.62, 2.62, 2.63, 2.63, 2.67, 2.69, 2.74, 2.76, 2.79]}, "next_atom_beyond_those_A": 3.67, "Voronoi_volume_A3": 14.3}, "nearest_atom_to_that_site_now_A": 1.92, "Cl_to_that_A": 4.78, "over_the_lowest_form_eV": {"r²SCAN": 2.76}}], "lowest_form_over_the_lowest_state_of_Cl_here_eV": {"r²SCAN": 0.0, "PBEsol": 0.05, "RPBE": 0.0}, "main_hops": [{"hop": 1, "between_forms": ["one that isn't listed", "one that isn't listed"], "atoms_that_move_A": [["Ru", 2.56], ["Cl", 1.7], ["Ru", 0.85]], "Cl_at_the_top": {"height_A": -1.33, "neighbours_A": {"Ru": [2.32, 2.4, 2.45, 2.53, 2.69, 2.69, 2.77], "Ta": [2.59]}, "next_atom_beyond_those_A": 3.36, "Voronoi_volume_A3": 14.1, "Bader_charge_e": -0.66}, "top_over_the_lowest_form_eV": {"r²SCAN": 3.62}}, {"hop": 2, "between_forms": ["C", "D"], "atoms_that_move_A": [["Ru", 2.59], ["Cl", 1.56], ["Ru", 0.82]], "Cl_at_the_top": {"height_A": -0.74, "neighbours_A": {"Ru": [2.37, 2.43, 2.62, 2.66], "Ta": [2.38, 2.52]}, "next_atom_beyond_those_A": 2.97, "Voronoi_volume_A3": 14.3, "Bader_charge_e": -0.75}, "top_over_its_two_ends_eV": {"r²SCAN": [1.72, 0.97]}, "top_over_the_lowest_form_eV": {"r²SCAN": 3.73}}], "lowest_route_along_[2-1-10]": {"hops_in_a_repeat": 17, "repeat_A": {"[2-1-10]": 10.82, "[01-10]": 0.0}, "highest_hop": 2, "migration_barrier_eV": {"r²SCAN": 3.73, "PBEsol": 3.75, "RPBE": 3.42}}, "lowest_route_along_[01-10]": {"hops_in_a_repeat": 17, "repeat_A": {"[2-1-10]": 5.41, "[01-10]": 9.37}, "highest_hop": 2, "migration_barrier_eV": {"r²SCAN": 3.73, "PBEsol": 3.75, "RPBE": 3.42}}}, {"defect": "Cl as an interstitial, or on a site beside an interstitial Ru atom", "searched": {"PET-MAD": {"starts": 180, "forms": 67, "paths": 890}, "r²SCAN": {"forms": 13, "paths": 11, "further_tops_looked_at": 21}}, "forms": [{"form": "A", "Cl": {"height_A": 0.3, "neighbours_A": {"Ta": [2.29, 2.29, 2.29], "Ru": [2.34, 2.34, 2.34]}, "next_atom_beyond_those_A": 2.91, "Voronoi_volume_A3": 12.5, "from_the_nearest_Ru_site_A": 2.17, "Bader_charge_e": -0.85}, "over_the_lowest_form_eV": {"r²SCAN": 0.0}}, {"form": "B", "Cl": {"height_A": 0.19, "neighbours_A": {"Ru": [2.13, 2.2, 2.47], "Ta": [2.22, 2.24, 2.41]}, "next_atom_beyond_those_A": 2.82, "Voronoi_volume_A3": 11.4, "from_the_nearest_Ru_site_A": 1.9, "Bader_charge_e": -0.96}, "over_the_lowest_form_eV": {"r²SCAN": 1.91}}, {"form": "C", "Cl": {"height_A": 0.21, "neighbours_A": {"Ru": [2.14, 2.26], "Ta": [2.23, 2.25]}, "next_atom_beyond_those_A": 2.5, "Voronoi_volume_A3": 11.7, "from_the_nearest_Ru_site_A": 1.7, "Bader_charge_e": -0.95}, "over_the_lowest_form_eV": {"r²SCAN": 2.02}}], "lowest_form_over_the_lowest_state_of_Cl_here_eV": {"r²SCAN": 0.7, "PBEsol": 0.55, "RPBE": 0.61}, "main_hops": [{"hop": 1, "between_forms": ["B", "one that isn't listed"], "atoms_that_move_A": [["Cl", 1.97]], "Cl_at_the_top": {"height_A": -0.95, "neighbours_A": {"Ru": [2.07, 2.08, 2.08]}, "next_atom_beyond_those_A": 2.56, "Voronoi_volume_A3": 12.0, "Bader_charge_e": -0.7}, "top_over_the_lowest_form_eV": {"r²SCAN": 2.86}}, {"hop": 2, "between_forms": ["B", "C"], "atoms_that_move_A": [["Cl", 3.21]], "Cl_at_the_top": {"height_A": -0.33, "neighbours_A": {"Ru": [2.08, 2.12, 2.22], "Ta": [2.23, 2.4]}, "next_atom_beyond_those_A": 2.96, "Voronoi_volume_A3": 12.2, "Bader_charge_e": -0.85}, "top": "A saddle that converged only to 0.23 eV/Å.", "top_over_its_two_ends_eV": {"r²SCAN": [1.08, 0.97]}, "top_over_the_lowest_form_eV": {"r²SCAN": 2.99}}], "lowest_route_along_[2-1-10]": {"hops_in_a_repeat": 11, "repeat_A": {"[2-1-10]": 5.41, "[01-10]": 9.37}, "highest_hop": 2, "migration_barrier_eV": {"r²SCAN": 2.99, "PBEsol": 2.91, "RPBE": 2.78}}, "lowest_route_along_[01-10]": {"hops_in_a_repeat": 11, "repeat_A": {"[2-1-10]": 5.41, "[01-10]": 9.37}, "highest_hop": 2, "migration_barrier_eV": {"r²SCAN": 2.99, "PBEsol": 2.91, "RPBE": 2.78}}}], "result": {"in the perfect crystal": {"carried_in_r²SCAN_by": "Cl as an interstitial, or on a site beside an interstitial Ru atom", "activation_energy_eV": {"r²SCAN": 4.01, "PBEsol": 4.07, "RPBE": 3.82}}, "along [2-1-10]": {"carried_in_r²SCAN_by": "Cl as an interstitial, or on a site beside an interstitial Ru atom", "activation_energy_eV": {"r²SCAN": 3.69, "PBEsol": 3.46, "RPBE": 3.39}}, "along [01-10]": {"carried_in_r²SCAN_by": "Cl as an interstitial, or on a site beside an interstitial Ru atom", "activation_energy_eV": {"r²SCAN": 3.69, "PBEsol": 3.46, "RPBE": 3.39}}, "segregation_energy_eV_negative_if_bound": {"r²SCAN": -1.58, "PBEsol": -1.41, "RPBE": -1.36}, "easiest_top_over_the_lowest_state_in_the_perfect_crystal_eV": {"r²SCAN": 2.11, "PBEsol": 2.05, "RPBE": 2.03}, "easiest_direction_less_the_perfect_crystal_eV": {"r²SCAN": -0.31, "PBEsol": -0.62, "RPBE": -0.43}, "agreement": "The methods agree on the sign. In r²SCAN, PBEsol and RPBE the activation energy is lower along the interface. They span 0.31 eV, or 50% of the largest.", "with_the_segregation_energy_counted": {"about": "That difference plus the segregation energy is the change in the activation energy of the flux of Cl, while it's dilute and in equilibrium with the perfect crystal. A strongly bound one soon fills its sites, and then gains less.", "easiest_direction_less_the_perfect_crystal_eV": {"r²SCAN": -1.9, "PBEsol": -2.03, "RPBE": -1.79}, "agreement": "The methods agree on the sign. In r²SCAN, PBEsol and RPBE that flux has a lower activation energy along the interface. They span 0.24 eV, or 12% of the largest."}, "log10_rates": {"about": "The common logarithm of (kT/h) exp(−E/kT), per second, with that activation energy as E. The prefactor is assumed, and entropies and correlation are left out, so it may be off by a few powers of ten.", "at_100_C": {"easiest direction": {"r²SCAN": -36.9, "PBEsol": -33.8, "RPBE": -32.9, "spread": 4.0}, "perfect crystal": {"r²SCAN": -41.3, "PBEsol": -42.1, "RPBE": -38.7, "spread": 3.4}}, "at_400_C": {"easiest direction": {"r²SCAN": -14.5, "PBEsol": -12.8, "RPBE": -12.2, "spread": 2.3}, "perfect crystal": {"r²SCAN": -16.9, "PBEsol": -17.3, "RPBE": -15.5, "spread": 1.8}}}}, "structures": {"of": "Cl as an interstitial, or on a site beside an interstitial Ru atom, at the interface, relaxed in r²SCAN", "cell_A": [[10.8172, 0.0, 0.0], [-5.4086, 9.368, 0.0], [-5.4086, 3.1227, 23.8692]], "interface_at_z_A": 11.93, "symbols": "N N N N N N N N N N N N N Ta Ta Ta Ta Ta Ta Ta Ta Ta Ta Ta Ta Ta Ru Ru Ru Ru Ru Ru Ru Ru Ru Ru Ru Ru Ru Ru Ru Ru Ta Ta Ta Ta Ta Ta Ta Ta Ta Ta Ta Ta Ta N N N N N N N N N N N N N Ta Ta Ta Ta Ta Ta Ta Ta Ta Ta Ta Ta Ta N N N N N N N N N N N N N Ta Ta Ta Ta Ta Ta Ta Ta Ta Ta Ta Ta Ta Ru Ru Ru Ru Ru Ru Ru Ru Ru Ru Ru Ru Ru Ru Ru Ru Ru Ru Ru Ru Ru Ru Ru Ru Ru Ru Ru Ru Ru Ru Ru Ru Ru Ru Ru Ru Ru Ru Ru Ru Ru Ru Ru Ru Ru Ru Ru Ru Ru Ru Ru Ru Ru Ru Ru Ru Ru Ru Ru Ru Ru Ru Ru Ru Ru Ru Ru Ru Ru Ru Ru Ru Ru Ru Ru Ru Ru Ru Ru Ru Cl", "lowest_form_A": [[-4.16, 4.31, 20.25], [-6.24, 6.51, 20.22], [3.75, 3.62, 20.25], [2.49, 8.67, 20.22], [1.67, 5.8, 20.26], [0.85, 2.87, 20.22], [0.4, 10.81, 20.25], [-0.45, 7.92, 20.26], [-1.23, 5.02, 20.26], [-7.48, 11.51, 20.22], [-2.53, 10.08, 20.22], [-3.35, 7.19, 20.22], [-5.41, 9.37, 20.2], [-2.44, 3.79, 21.71], [-4.62, 5.99, 21.71], [5.4, 3.12, 21.71], [-6.66, 8.22, 21.67], [3.34, 5.36, 21.71], [-2.89, 11.74, 21.71], [-8.73, 10.37, 21.71], [1.23, 7.56, 21.71], [0.52, 4.52, 21.71], [-5.78, 11.02, 21.67], [-0.91, 9.58, 21.71], [-1.76, 6.65, 21.71], [-3.8, 8.86, 21.67], [-4.06, 8.63, 0.07], [-0.05, 1.54, 0.07], [-1.35, 3.87, 0.1], [-2.65, 6.15, 0.1], [-1.39, 8.6, 0.1], [2.66, 1.69, 0.11], [1.4, 4.0, 0.1], [-0.0, 6.24, 0.09], [1.24, 8.59, 0.1], [5.3, 1.58, 0.25], [4.12, 3.98, 0.25], [2.72, 6.27, 0.1], [4.09, 8.56, 0.07], [8.02, 1.46, 0.11], [6.79, 3.8, 0.25], [5.54, 6.21, 0.11], [-2.48, 3.81, 13.1], [-4.71, 5.95, 13.08], [5.4, 3.12, 13.1], [-6.6, 8.22, 13.11], [3.34, 5.32, 13.1], [2.6, 2.31, 13.08], [2.1, 10.46, 13.08], [1.47, 7.79, 13.06], [0.6, 4.19, 13.06], [-5.81, 10.97, 13.11], [-0.87, 9.6, 13.1], [-2.08, 6.74, 13.06], [-3.82, 8.91, 13.11], [-4.18, 4.31, 14.56], [4.57, 6.51, 14.59], [3.75, 3.6, 14.56], [2.54, 8.7, 14.61], [1.71, 5.74, 14.54], [0.85, 2.81, 14.61], [0.41, 10.82, 14.56], [-0.42, 7.98, 14.53], [-1.3, 5.01, 14.54], [-2.06, 2.15, 14.59], [-2.52, 10.07, 14.59], [-3.41, 7.22, 14.61], [-5.41, 9.37, 14.62], [-2.5, 3.84, 15.96], [-4.59, 6.0, 15.98], [5.4, 3.12, 15.97], [-6.66, 8.17, 15.98], [3.32, 5.28, 15.96], [2.5, 2.39, 15.98], [2.08, 10.34, 15.98], [1.24, 7.44, 15.94], [0.41, 4.57, 15.94], [-5.82, 11.04, 15.98], [-0.84, 9.6, 15.96], [-1.66, 6.72, 15.94], [-3.75, 8.88, 15.98], [-4.16, 4.32, 17.41], [-6.25, 6.48, 17.41], [3.74, 3.61, 17.41], [2.48, 8.65, 17.4], [1.65, 5.77, 17.39], [0.84, 2.89, 17.4], [0.41, 10.81, 17.41], [-0.42, 7.92, 17.39], [-1.25, 5.04, 17.39], [-7.49, 11.53, 17.41], [-2.5, 10.09, 17.41], [-3.33, 7.19, 17.4], [-5.41, 9.37, 17.41], [-2.49, 3.84, 18.83], [-4.58, 6.0, 18.83], [5.4, 3.12, 18.84], [-6.67, 8.17, 18.82], [3.32, 5.29, 18.83], [-2.91, 11.78, 18.83], [-8.75, 10.33, 18.83], [1.24, 7.45, 18.83], [0.42, 4.57, 18.83], [-5.82, 11.05, 18.82], [-0.84, 9.6, 18.83], [-1.67, 6.72, 18.83], [-3.75, 8.88, 18.82], [-5.41, 9.37, 2.23], [-1.38, 2.3, 2.24], [-2.7, 4.66, 2.26], [-4.04, 7.05, 2.26], [-2.73, 9.41, 2.24], [1.32, 2.35, 2.26], [-0.0, 4.68, 2.21], [-1.36, 7.03, 2.21], [-0.03, 9.37, 2.26], [4.02, 2.37, 2.31], [2.71, 4.7, 2.26], [1.36, 7.03, 2.21], [2.71, 9.34, 2.26], [6.75, 2.3, 2.31], [5.45, 4.7, 2.31], [4.1, 7.02, 2.24], [4.06, 8.58, 4.36], [8.11, 1.54, 4.38], [6.76, 3.89, 4.4], [5.42, 6.26, 4.38], [-4.06, 8.6, 4.36], [-0.01, 1.56, 4.36], [-1.36, 3.89, 4.35], [-2.7, 6.25, 4.35], [-1.37, 8.59, 4.35], [2.68, 1.57, 4.38], [1.34, 3.9, 4.35], [-0.0, 6.24, 4.33], [1.35, 8.58, 4.35], [5.4, 1.56, 4.4], [4.06, 3.91, 4.4], [2.71, 6.25, 4.35], [2.72, 9.36, 6.53], [6.76, 2.34, 6.53], [5.4, 4.69, 6.53], [4.07, 7.02, 6.52], [-5.41, 9.37, 6.52], [-1.37, 2.33, 6.52], [-2.71, 4.69, 6.5], [-4.06, 7.04, 6.52], [-2.71, 9.38, 6.52], [1.33, 2.33, 6.53], [-0.02, 4.67, 6.47], [-1.36, 7.04, 6.47], [0.01, 9.37, 6.5], [4.05, 2.34, 6.53], [2.7, 4.67, 6.5], [1.37, 7.02, 6.47], [4.08, 8.57, 8.65], [8.12, 1.54, 8.66], [6.76, 3.92, 8.65], [5.42, 6.26, 8.66], [-4.05, 8.61, 8.65], [-0.03, 1.55, 8.65], [-1.41, 3.88, 8.59], [-2.73, 6.27, 8.58], [-1.34, 8.64, 8.59], [2.68, 1.57, 8.66], [1.34, 3.87, 8.58], [-0.0, 6.24, 8.5], [1.38, 8.59, 8.58], [5.42, 1.55, 8.65], [4.04, 3.9, 8.65], [2.75, 6.21, 8.59], [2.73, 9.26, 10.86], [6.72, 2.37, 10.79], [5.4, 4.64, 10.79], [4.07, 6.94, 10.84], [-5.41, 9.37, 10.82], [-1.43, 2.37, 10.83], [-2.74, 4.76, 10.78], [-3.98, 7.1, 10.86], [-2.64, 9.42, 10.83], [1.25, 2.37, 10.86], [-0.04, 4.63, 10.54], [-1.38, 7.08, 10.54], [0.08, 9.36, 10.78], [4.09, 2.36, 10.79], [2.65, 4.61, 10.78], [1.42, 7.02, 10.54], [-0.0, 6.24, 12.24]], "top_of_the_easiest_route_A": [[-4.16, 4.31, 20.25], [-6.24, 6.51, 20.22], [3.75, 3.62, 20.25], [2.49, 8.67, 20.22], [1.67, 5.8, 20.26], [0.85, 2.87, 20.22], [0.4, 10.81, 20.25], [-0.45, 7.92, 20.26], [-1.23, 5.02, 20.26], [-7.48, 11.51, 20.22], [-2.53, 10.08, 20.22], [-3.35, 7.19, 20.22], [-5.41, 9.37, 20.2], [-2.44, 3.79, 21.71], [-4.62, 5.99, 21.71], [5.4, 3.12, 21.71], [-6.66, 8.22, 21.67], [3.34, 5.36, 21.71], [-2.89, 11.74, 21.71], [-8.73, 10.37, 21.71], [1.23, 7.56, 21.71], [0.52, 4.52, 21.71], [-5.78, 11.02, 21.67], [-0.91, 9.58, 21.71], [-1.76, 6.65, 21.71], [-3.8, 8.86, 21.67], [-4.06, 8.63, 0.07], [-0.05, 1.54, 0.07], [-1.35, 3.87, 0.1], [-2.65, 6.15, 0.1], [-1.39, 8.6, 0.1], [2.66, 1.69, 0.11], [1.4, 4.0, 0.1], [-0.0, 6.24, 0.09], [1.24, 8.59, 0.1], [5.3, 1.58, 0.25], [4.12, 3.98, 0.25], [2.72, 6.27, 0.1], [4.09, 8.56, 0.07], [8.02, 1.46, 0.11], [6.79, 3.8, 0.25], [5.54, 6.21, 0.11], [-2.63, 3.78, 13.08], [-4.65, 5.97, 13.18], [5.32, 3.07, 13.11], [-6.76, 8.2, 13.07], [3.04, 5.22, 13.34], [2.44, 2.35, 13.08], [2.0, 10.31, 13.09], [1.07, 7.49, 13.08], [0.31, 4.47, 13.06], [-5.86, 10.98, 13.08], [-0.96, 9.54, 13.08], [-1.84, 6.65, 13.1], [-3.85, 8.83, 13.09], [-4.24, 4.29, 14.59], [4.48, 6.46, 14.6], [3.65, 3.57, 14.61], [2.39, 8.63, 14.55], [1.5, 5.76, 14.61], [0.76, 2.83, 14.56], [0.32, 10.78, 14.54], [-0.54, 7.89, 14.56], [-1.35, 4.99, 14.54], [-2.15, 2.12, 14.55], [-2.59, 10.05, 14.57], [-3.43, 7.16, 14.59], [-5.49, 9.33, 14.56], [-2.56, 3.81, 15.97], [-4.65, 5.98, 16.0], [5.34, 3.1, 15.98], [-6.73, 8.14, 15.96], [3.25, 5.27, 16.03], [2.42, 2.37, 15.98], [2.01, 10.3, 15.96], [1.16, 7.43, 15.97], [0.33, 4.53, 15.97], [-5.89, 11.02, 15.96], [-0.91, 9.58, 15.96], [-1.74, 6.69, 15.97], [-3.82, 8.86, 15.97], [-4.21, 4.3, 17.41], [-6.29, 6.48, 17.42], [3.7, 3.58, 17.42], [2.44, 8.63, 17.4], [1.6, 5.76, 17.42], [0.78, 2.87, 17.4], [0.36, 10.79, 17.4], [-0.48, 7.91, 17.4], [-1.3, 5.02, 17.4], [-7.54, 11.51, 17.4], [-2.55, 10.07, 17.4], [-3.38, 7.18, 17.41], [-5.46, 9.35, 17.39], [-2.52, 3.82, 18.84], [-4.6, 5.99, 18.84], [5.38, 3.11, 18.85], [-6.69, 8.16, 18.82], [3.3, 5.28, 18.85], [-2.94, 11.76, 18.84], [-8.77, 10.32, 18.83], [1.21, 7.44, 18.84], [0.39, 4.56, 18.84], [-5.85, 11.04, 18.82], [-0.87, 9.6, 18.84], [-1.69, 6.71, 18.84], [-3.77, 8.87, 18.82], [-5.37, 9.38, 2.23], [-1.34, 2.32, 2.23], [-2.66, 4.68, 2.26], [-4.0, 7.06, 2.24], [-2.68, 9.42, 2.24], [1.36, 2.37, 2.24], [0.04, 4.7, 2.21], [-1.32, 7.04, 2.21], [0.01, 9.38, 2.26], [4.06, 2.38, 2.32], [2.75, 4.72, 2.26], [1.39, 7.04, 2.21], [2.75, 9.35, 2.25], [6.79, 2.31, 2.31], [5.48, 4.72, 2.31], [4.14, 7.03, 2.24], [4.13, 8.61, 4.34], [8.18, 1.57, 4.36], [6.85, 3.92, 4.39], [5.5, 6.28, 4.37], [-3.98, 8.62, 4.34], [0.06, 1.59, 4.34], [-1.27, 3.92, 4.34], [-2.62, 6.28, 4.34], [-1.29, 8.62, 4.35], [2.76, 1.59, 4.37], [1.42, 3.94, 4.34], [0.07, 6.28, 4.32], [1.41, 8.6, 4.34], [5.46, 1.58, 4.39], [4.14, 3.94, 4.39], [2.78, 6.28, 4.34], [2.78, 9.41, 6.47], [6.88, 2.37, 6.5], [5.52, 4.72, 6.52], [4.19, 7.05, 6.49], [-5.27, 9.42, 6.46], [-1.25, 2.38, 6.47], [-2.58, 4.75, 6.48], [-3.93, 7.08, 6.53], [-2.6, 9.41, 6.52], [1.45, 2.37, 6.49], [0.11, 4.73, 6.46], [-1.24, 7.09, 6.5], [0.11, 9.4, 6.52], [4.16, 2.38, 6.54], [2.83, 4.72, 6.5], [1.49, 7.06, 6.49], [4.2, 8.71, 8.46], [8.26, 1.59, 8.61], [6.96, 3.95, 8.57], [5.62, 6.26, 8.62], [-3.93, 8.65, 8.64], [0.1, 1.6, 8.59], [-1.21, 3.96, 8.57], [-2.55, 6.33, 8.62], [-1.21, 8.67, 8.65], [2.81, 1.61, 8.64], [1.49, 3.93, 8.55], [0.17, 6.32, 8.55], [1.52, 8.62, 8.61], [5.54, 1.6, 8.64], [4.23, 3.94, 8.7], [2.88, 6.25, 8.57], [2.84, 9.41, 10.79], [6.91, 2.28, 10.74], [6.0, 4.53, 10.81], [4.29, 7.41, 10.51], [-1.26, 2.47, 10.78], [-2.34, 4.87, 10.77], [-3.78, 7.14, 10.85], [-2.55, 9.5, 10.83], [1.37, 2.41, 10.73], [0.17, 4.79, 10.55], [-1.06, 7.14, 10.72], [0.24, 9.44, 10.78], [4.26, 2.34, 10.82], [2.66, 4.51, 10.81], [1.61, 7.0, 10.68], [-5.26, 9.47, 10.89], [-6.43, 5.64, 11.6]]}, "run_times": ["search for forms and paths on the learned potential PET-MAD, 31 runs (95 to 188 atoms): 2 to 4,810 s each on 8 vCPUs (AMD EPYC, Intel Xeon).", "search for forms and paths on the learned potential PET-MAD, 2 runs (186 to 188 atoms): 5,253 to 8,994 s each on 16 vCPUs (AMD EPYC, Intel Xeon).", "force constants on the learned potential PET-MAD, from which DFT's optimiser starts, 20 runs (186 to 188 atoms): 57 to 316 s each on 8 vCPUs (AMD EPYC, Intel Xeon).", "r²SCAN relaxations of forms, paths and saddles in the DFT code, 34 runs (186 to 188 atoms): 15 to 416 s each on one H100.", "r²SCAN single point, with a search for lower electronic states, in the DFT code, 13 runs (186 to 188 atoms): 91 to 136 s each on one H100.", "PBEsol stresses of the perfect crystal, for its lattice, in the DFT code (2 atoms): 13 s on 16 vCPUs (AMD EPYC).", "PBEsol single point, with a search for lower electronic states, in the DFT code, 6 runs (186 to 188 atoms): 46 to 68 s each on one H100.", "RPBE stresses of the perfect crystal, for its lattice, in the DFT code (2 atoms): 13 s on 16 vCPUs (AMD EPYC).", "RPBE single point, with a search for lower electronic states, in the DFT code, 6 runs (186 to 188 atoms): 49 to 61 s each on one H100.", "r²SCAN single point, with a search for lower electronic states, in the DFT code (187 atoms): 1,473 s on 16 vCPUs (AMD EPYC).", "PBEsol single point, with a search for lower electronic states, in the DFT code (187 atoms): 732 s on 16 vCPUs (AMD EPYC).", "RPBE single point, with a search for lower electronic states, in the DFT code (187 atoms): 867 s on 16 vCPUs (AMD EPYC).", "r²SCAN relaxations of forms, paths and saddles in the DFT code, 9 runs (95 to 97 atoms): 231 to 1,236 s each on 8 vCPUs (AMD EPYC 9755).", "r²SCAN single point, with a search for lower electronic states, in the DFT code, 9 runs (95 to 97 atoms): 584 to 1,478 s each on 8 vCPUs (AMD EPYC, AMD EPYC 9755).", "PBEsol single point, with a search for lower electronic states, in the DFT code, 7 runs (95 to 97 atoms): 355 to 821 s each on 8 vCPUs (AMD EPYC, AMD EPYC 9755).", "RPBE single point, with a search for lower electronic states, in the DFT code, 7 runs (95 to 97 atoms): 338 to 904 s each on 8 vCPUs (AMD EPYC, AMD EPYC 9755)."]}